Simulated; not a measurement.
{"formula": "HfFeAl2", "space_group": "Pnma", "property": "Bader charges", "method": {"name": "r²SCAN, with Bader's analysis of the density", "program": "our DFT code", "known_error": "In our tests on over 100 crystals, our DFT code's and VASP's mean charges of an element differed by 0.01 e in the median, and by about 0.3 e at most, in perchlorates, where our DFT code's match a calculation with all the electrons."}, "notes": ["Sites are numbered by element in the order of the structure's list, and are given only where an element's atoms differ by 0.05 e or more.", "A Bader charge is not an oxidation state: in a salt it's usually smaller, and in an alloy it also counts how the atoms share the space.", "Our own script averages the atoms' charges, and gives any maximum of the density on a bond between two like atoms of a non-metal or metalloid to those atoms.", "Electrons between the atoms, as in an electride, count as an atom's unless the density has a maximum there.", "The values leave out spin–orbit coupling.", "The remaining notes are on the crystal's structure and ground state.", "r²SCAN puts the magnetic metals Cr, Fe and Co too low in energy beside many of their compounds, so one that has been made can seem unstable, most of all where that element is among its competing phases.", "r²SCAN can give a metal moments that are too large, or that the real one lacks, and can choose the wrong order."], "values": {"mean_charges_e": {"Hf": 1.35, "Fe": -3.12, "Al": 0.88}, "charges_of_unlike_sites_e": {"Fe1": -3.41, "Fe2": -2.83, "Al1": 0.79, "Al2": 0.97}, "mean_basin_volumes_Å3": {"Hf": 15.7, "Fe": 25.2, "Al": 11.2}}, "structure": {"cell": {"a": 14.467, "b": 6.688, "c": 5.23}, "sites": [["Hf", "4c", 0.1054, 0.25, 0.2249], ["Hf", "4c", 0.356, 0.25, 0.9486], ["Fe", "4c", 0.1852, 0.25, 0.704], ["Fe", "4c", 0.435, 0.25, 0.4936], ["Al", "8d", 0.0391, 0.054, 0.7294], ["Al", "8d", 0.2117, 0.5529, 0.9412]], "relaxed_in": "r²SCAN", "starting_structure": "a calculated one from the Alexandria database"}, "ground_state": {"method": "r²SCAN", "program": "our DFT code", "energy_above_hull_meV_per_atom": 116, "magnetic_order": "ferrimagnetic"}, "run_times": {"this_property": ["Our DFT code, r²SCAN single point with Bader charges (32 atoms, 192 k-points, spin-polarised): 3.1 min on 16 vCPUs (Intel Xeon)."]}}